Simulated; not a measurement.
{"formula": "CsI", "space_group": "Pm-3m", "property": "the elastic constants, and the bulk, shear and Young's moduli", "method": {"name": "small strains, starting from the crystal as relaxed in optB86b-vdW", "program": "VASP 6.6.1", "run_in": "optB86b-vdW", "as_run": ["VASP strained the relaxed crystal, in optB86b-vdW."], "in_general": "The cell is strained slightly along each independent direction, its atoms are relaxed, and the elastic constants are read from the stresses, in the ground state's own method and magnetic order. The moduli are Hill's means for a dense polycrystal at 0 K. They say how a perfect crystal gives at first, and nothing of when it yields or breaks. Our DFT code, VASP or ABINIT gives the forces and stresses, and our own scripts fit the constants to them. Outside our DFT code they also relax the atoms, and they correct VASP's stress for its cutoff."}, "notes": ["VASP strained the relaxed crystal, in optB86b-vdW."], "values": {"bulk_modulus_in_GPa": 14, "shear_modulus_in_GPa": 9, "Young's_modulus_in_GPa": 22}, "structure": {"cell": {"a": 4.527}, "sites": [["Cs", "1a", 0, 0, 0], ["I", "1b", 0.5, 0.5, 0.5]], "relaxed_in": "optB86b-vdW", "starting_structure": "a measured one from the Crystallography Open Database"}, "notes_on_the_results": {"notes": ["Elastic constants in GPa (atoms relaxed under strains of about 1%): C₁₁ = 26.1, C₁₂ = 7.7, C₄₄ = 8.7.", "A polycrystal, by Hill's mean: bulk modulus 13.9 GPa, shear modulus 8.9 GPa, Young's modulus 22.0 GPa, Poisson's ratio 0.24."]}, "run_times": {"this_calculation": ["The learned potential PET-OMat, finite-difference Hessian to precondition DFT's relaxation, 2 runs (2 atoms): 1 s each on 4 vCPUs (AMD EPYC).", "VASP, optB86b-vdW relaxation in a fixed cell for the elastic constants, 2 runs (2 atoms, 256 k-points, 1 step): 22 to 23 s each on 16 vCPUs (AMD EPYC).", "Together these used 12 vCPU-minutes."]}}